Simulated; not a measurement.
{"formula": "Ca4Bi6O13", "space_group": "Amm2", "property": "piezoelectric response", "method": {"name": "r²SCAN, from the Berry phases and stresses of strained cells, the Born charges and the vibrations at Γ, at 0 K", "program": "dft", "known_error": "In our tests of r²SCAN on three crystals like wurtzite, d₃₃ was 2 to 20% from the measured one, and a soft crystal's coefficients, or those whose electrons' and atoms' parts largely cancel, can be much further off."}, "notes": ["The coefficients are the independent ones of one domain, in Voigt's notation, with x along a and y in the plane of a and b. e is for a held strain, and d for a free crystal.", "The values leave out spin–orbit coupling.", "The remaining notes are on the crystal's structure and ground state.", "With spin–orbit coupling a gap in r²SCAN is usually too narrow, so it needn't be nearer the real one than the gap without."], "structure": {"cell": {"a": 7.229, "b": 17.473, "c": 5.935}, "sites": [["Ca", "8f", 0.2469, 0.2147, 0], ["Bi", "4c", 0.2723, 0, 0.0707], ["Bi", "4d", 0, 0.1118, 0.5495], ["Bi", "4e", 0.5, 0.1136, 0.558], ["O", "2a", 0, 0, 0.168], ["O", "4d", 0, 0.217, 0.7156], ["O", "4e", 0.5, 0.2203, 0.706], ["O", "8f", 0.2433, 0.1536, 0.3559], ["O", "8f", 0.267, 0.0895, 0.8401]], "relaxed_in": "r²SCAN", "starting_structure": "a calculated one from the Materials Project"}, "values": {"largest_longitudinal_e_C_per_m2": 0.82, "largest_longitudinal_d_pC_per_N": 11.2, "largest_shear_d_pC_per_N": 20.7, "size_of_hydrostatic_d_pC_per_N": 7.5, "largest_longitudinal_g_mV_m_per_N": 74.4, "largest_thickness_coupling_k2_percent": 4.4, "largest_shear_thickness_coupling_k2_percent": 4.6, "largest_clamped_film_e31f_C_per_m2": 0.8, "largest_harvesting_figure_GPa": 5.2, "e_C_per_m2": {"e15": -0.01, "e24": -0.49, "e31": 0.51, "e32": -0.91, "e33": -0.43}, "d_pC_per_N": {"d15": -0.3, "d24": -14.8, "d31": 8.3, "d32": -12.4, "d33": -3.4}, "elastic_constants_GPa": {"C11": 137, "C12": 36.2, "C13": 51.0, "C22": 88.5, "C23": 33.1, "C33": 132, "C44": 32.8, "C55": 30.0, "C66": 14.1}}, "ground_state": {"method": "r²SCAN", "program": "dft", "energy_above_hull_meV_per_atom": 4, "magnetic_order": "none"}, "notes_on_the_results": {"notes": ["The longitudinal e is largest in size along (x, y, z) = (0.00, 0.75, 0.66), at −0.82 C/m². Of that, +0.05 comes from the electrons with the atoms held, and −0.87 from the atoms' shifts.", "A plate's most nearly longitudinal thickness vibration has a coupling k² of up to 4.4%, with the plate's normal along (x, y, z) = (0.00, 0.80, 0.61). Along it, the static permittivity with the cell held is 15.8, and the stiffness against stretching is 99 GPa. A shear thickness vibration's k² is up to 4.6%, with the normal along b. Its motion is along (x, y, z) = (0.00, 0.00, 1.00), with an e of 0.49 C/m² in size and a stiffness at zero field of 32.8 GPa. The static permittivity along that normal is 16.9.", "In a film that its substrate holds in the plane, the transverse coefficient e₃₁,f, which is the charge on its faces for a stretch in the plane, is up to 0.80 C/m² in size, with the film's normal along c. With that normal, e₃₁,f is −0.80 C/m² for a stretch along (x, y, z) = (0.00, 1.00, 0.00), against +0.68 for one across that. Of the −0.80, +0.06 comes from the electrons with the atoms held, and −0.86 from the atoms' shifts. The harvesting figure e₃₁,f²/ε is up to 5.2 GPa, with the normal along c, where the film's relative permittivity is 14.0.", "In size, the largest longitudinal d is 11.2 pC/N, along (x, y, z) = (0.00, 0.79, 0.62). The largest voltage coefficient g of a plate with electrodes on its faces, which is d over the free crystal's permittivity, both along its normal, is 74.4 mV m/N, along (x, y, z) = (0.00, 0.77, 0.64). The largest shear coefficient of any cut is 20.7 pC/N in size, with the field along c, and the shear in the plane normal to the field. The hydrostatic coefficient, which is the polarisation that an equal pressure on all sides gives, is 7.5 pC/N in size. For a field along the polar axis, in whichever sense gives the larger result, the least of the three principal strain coefficients is −8.3 pC/N.", "The remaining notes are on the crystal's structure and ground state.", "The crystal's relaxation began in space group Pm with 23 atoms in the primitive cell, and ended within 0.03 Å of the higher symmetry of space group Amm2.", "Without spin–orbit coupling, a wide gap in r²SCAN of an oxide of Bi is typically within about 10% of the measured edge of absorption."]}, "run_times": {"this_property": ["r²SCAN DFPT Γ-point phonons, permittivity and Born charges with their ground state (23 atoms, 54 k-points, further k-points of its own for the field's response): 3.6 min on 16 vCPUs (AMD EPYC).", "r²SCAN single point with Berry-phase polarisation, 5 runs (23 atoms, 60 k-points): 2.2 to 2.4 min each on 4 vCPUs (AMD EPYC), summing to 12 min.", "r²SCAN single point with Berry-phase polarisation, 4 runs (23 atoms, 60 k-points): 67 s to 1.8 min each on 16 vCPUs (AMD EPYC), summing to 5.6 min.", "Together these used 3.2 vCPU-hours."]}}